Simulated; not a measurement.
{"title": "Diffusion of Ru through TiC, by C vacancies", "series": ["Guests in TiC, on the C site", "Ru in conducting carbides, on a non-metal's site"], "method": "Plane-wave PAW DFT in our DFT code, in a neutral periodic cell of the ideal crystal, of fixed size, at 0 K, with no zero-point energy or spin–orbit coupling. The learned potential PET-OMat-S 1.0 proposed starting structures, and gives none of the values. r²SCAN relaxed them with quicker settings: a 2×2×2 k-mesh, a smearing of 0.2 eV, coarser grids, larger cores for a host's late metals, and plane waves that fade out around 390 eV. r²SCAN's energies are single points at those structures, on a 6×6×6 mesh (interpolated from a coarser one) with that cutoff at 450 eV and a search for lower electronic and magnetic states, and are extrapolated from a smearing of 0.1 eV to none. PBEsol, RPBE and optB86b-vdW gave single points on the coarse mesh, with spin only where r²SCAN has moments and with those structures stretched to each one's own lattice, and take r²SCAN's correction for the mesh. HSE06 did likewise at r²SCAN's lattice, for r²SCAN's lowest form and highest saddle alone, though a hybrid on so coarse a mesh is unreliable in a conductor.", "search": "The potential found 11 forms and tried 85 paths between them. r²SCAN then made 20 relaxations, screened the saddles that could matter by single points, and made 16 climbing-image elastic bands, from bent starts. No saddle's vibrations were calculated. The search allows one vacancy, within 5.6 Å of the guest, and at most one host atom on a wrong site, so it leaves out clusters of vacancies. This is diffusion through the perfect lattice, while in a real film grain boundaries are often much faster.", "definitions": "The migration barrier is the highest saddle of the lowest path found on which the guest can travel without end, over the defect's lowest form. The pair has to travel as a whole, so the vacancy must also get round the guest, or leave it and come back. A binding energy is positive where the two attract. The activation energies are the highest saddle over the lone guest on its site, with and without the cost of making the vacancy, and hold at low temperature while few guests are paired. But where a vacancy costs less than the binding energy, most guests on these sites are paired in equilibrium, so the one with equilibrium vacancies counts from the pair, and equals the migration barrier. Clusters aren't allowed for. A guest that prefers another sort of site has to pay that difference too. A removed host atom goes to a reservoir at either of two limits. Each is where the host meets that pure element (hexagonal close-packed Ti; diamond) or, if that comes first, where the other element's vacancies cost nothing. Each method has its own limits, which are named as in r²SCAN. These are outer bounds, which ignore antisites, the host's other compounds and any that the guest would form. A relaxation volume is by how much the defect would swell a free crystal, and directions are on the conventional cell's three axes.", "known_errors": "Against measurements, the main method's activation energies with equilibrium vacancies, taken at a pure element's chemical potential or midway between the two and not at these records' narrower limits, were 51% off on average (2.25 eV, and at worst 101% too high, for Mo in MoSi₂) for 10 cases in TiC, ZrC, NbC, NiAl, MoSi₂, TiSi₂, CoSi₂ and TiN, and 9 were too high. That misses our mark for the values. The other functionals erred alike. The cell's size and the search's limits explain a part. The rest, which wasn't tested, is probably that real samples are off stoichiometry, and diffuse by clusters of defects or along boundaries. So diffusion in a real film may be many decades faster. The barrier wasn't checked apart from the other terms. In tests, a final mesh 1.6 times as dense moved 9 barriers by 0.01 eV on average (0.4% of their size, and 0.03 eV at most), and 21 vacancies' formation energies by 0.03 eV on average (1.4% of their size, and 0.13 eV at most). Cells of twice the size moved 14 barriers by 0.09 eV on average (3.0% of their size, and 0.39 eV at most), and 12 vacancies' formation energies by 0.07 eV on average (2.3% of their size, and 0.29 eV at most). VASP in our DFT code's place moved 7 barriers by 0.01 eV on average (0.3% of their size, and 0.02 eV at most), and 4 vacancies' formation energies by 0.01 eV on average (0.3% of their size, and 0.02 eV at most). The search can miss a lower path or form. Of 53 routes that a test searched again, twice as hard and with other potentials, 4 ended with a saddle or a resting form over 0.1 eV lower, and 2 with one that much higher, by up to 23% of the barrier. Binding energies are less sure in proportion. The denser mesh moved 7 of them by 0.03 eV on average (9% of their size, and 0.06 eV at most), and the larger cells moved 10 by 0.04 eV (10%, and 0.14 eV at most).", "host": {"name": "TiC", "structure": "rock salt", "space_group": "Fm-3m (225)", "r²SCAN lattice constants, Å": [4.328, 4.328, 4.328], "r²SCAN bulk modulus, GPa": 263, "supercell": "128 sites, at least 12.24 Å from their images", "formation energy, eV per atom": {"r²SCAN": -1.04, "PBEsol": -0.93, "RPBE": -0.88, "optB86b-vdW": -0.97}, "r²SCAN mean Bader charges, e": {"Ti": 1.79, "C": -1.79}, "r²SCAN chemical potentials, in eV from the pure elements'": {"Ti-rich (where C vacancies cost nothing)": {"Ti": -1.29, "C": -0.8}, "C-rich": {"Ti": -2.09, "C": 0.0}}}, "values": {"migration barrier, eV": {"r²SCAN": 2.64, "PBEsol": 2.49, "RPBE": 2.3, "optB86b-vdW": 2.56, "HSE06": 2.62}, "vacancy's formation energy, eV": {"against pure C": {"r²SCAN": 0.8, "PBEsol": 0.67, "RPBE": 0.5, "optB86b-vdW": 0.86}, "Ti-rich (where C vacancies cost nothing)": {"r²SCAN": 0.0, "PBEsol": 0.0, "RPBE": 0.0, "optB86b-vdW": 0.0}, "C-rich": {"r²SCAN": 0.8, "PBEsol": 0.67, "RPBE": 0.5, "optB86b-vdW": 0.86}}, "activation energy with equilibrium vacancies, eV": {"Ti-rich (where C vacancies cost nothing)": {"r²SCAN": 2.64, "PBEsol": 2.49, "RPBE": 2.3, "optB86b-vdW": 2.56}, "C-rich": {"r²SCAN": 2.71, "PBEsol": 2.52, "RPBE": 2.3, "optB86b-vdW": 2.76}}, "binding energy of the lowest pair, eV": {"r²SCAN": 0.74, "PBEsol": 0.64, "RPBE": 0.62, "optB86b-vdW": 0.66}, "activation energy at a fixed concentration of vacancies, eV": {"r²SCAN": 1.91, "PBEsol": 1.85, "RPBE": 1.68, "optB86b-vdW": 1.9}, "the path's highest hop that moves the guest": {"in which": "an atom of C moves 1.86 Å", "its top over the lowest pair, eV": {"r²SCAN": 2.64, "PBEsol": 2.49, "RPBE": 2.3, "optB86b-vdW": 2.56, "HSE06": 2.62}}, "directions": "That barrier is for travel in all three dimensions.", "agreement": "r²SCAN, PBEsol, RPBE and optB86b-vdW put the migration barrier from 2.30 to 2.64 eV, a spread of 13% of r²SCAN's value."}, "rates": {"about": "Each is log₁₀ of a rate in s⁻¹, as ν exp(−E/kT) with that functional's energy. ν is 15 THz, the frequency in a sine-shaped well of the limiting hop's r²SCAN height, length and mass. That leaves out the entropy and the number of equivalent hops, which can add two or more decades, and an error of 0.1 eV is 0.75 decades at 400 °C.", "one pair's passages over the highest saddle": {"100 °C": {"r²SCAN": -22.5, "PBEsol": -20.5, "RPBE": -17.9, "optB86b-vdW": -21.4}, "400 °C": {"r²SCAN": -6.6, "PBEsol": -5.5, "RPBE": -4.0, "optB86b-vdW": -6.0}, "800 °C": {"r²SCAN": 0.8, "PBEsol": 1.5, "RPBE": 2.4, "optB86b-vdW": 1.1}}}, "the lowest form, in r²SCAN": {"form": "The guest lies off the sites, 1.52 Å from the nearest. Empty sites: C (1.5 Å from the guest), C (1.5 Å from the guest).", "guest's nearest atoms' distances, Å": {"Ti": [2.11, 2.11], "C": [2.55, 2.55, 2.56, 2.56]}, "guest's Bader charge, e": -1.04, "guest's Bader volume, Å³": 21.4, "guest's moment, μB": 0.0, "relaxation volume, Å³": 15.0, "atoms around the guest (x y z from it, Å)": "Ti 0.00 1.49 -1.49; Ti 0.00 -1.49 1.49; C -2.06 1.07 -1.06; C -2.06 -1.06 1.07; C 2.06 1.07 -1.07; C 2.06 -1.07 1.07; Ti -2.27 -1.10 -1.10; Ti -2.26 1.10 1.10; Ti 2.27 -1.10 -1.10; Ti 2.27 1.10 1.10"}, "the highest saddle, in r²SCAN": {"on a hop in which": "an atom of C moves 1.86 Å", "that atom's nearest atoms' distances, Å": {"Ti": [2.02, 2.04, 2.05, 2.42], "Ru": [2.06], "C": [2.11]}, "guest's nearest atoms' distances, Å": {"C": [2.06, 2.28, 2.47], "Ti": [2.17, 2.22, 2.35, 2.6]}, "guest's Bader charge, e": -0.47, "guest's Bader volume, Å³": 15.5, "guest's moment, μB": 0.0, "relaxation volume, Å³": 20.5, "atoms around the guest (x y z from it, Å)": "C -0.82 1.45 1.21; Ti 0.68 0.36 -2.03; Ti -2.13 0.01 0.62; C -1.64 0.23 -1.56; Ti 0.57 -2.20 0.63; C 0.52 -1.83 -1.56; Ti 0.70 2.48 0.37; C -1.71 -2.02 0.55; Ti 0.50 0.09 2.72; Ti 2.75 0.21 0.50; C 0.54 2.43 -1.71; Ti -1.65 -1.94 -1.63; C -1.69 0.21 2.68; C 2.72 0.23 -1.71; C 0.50 -1.96 2.70; C 2.68 -1.98 0.52; Ti -1.64 2.35 -1.79"}, "path": {"about": "Energies here are r²SCAN's with the quicker settings, over form A, which is the lowest with the final ones. These hops can be repeated without end, and each round advances the guest by 1.53 Å along [1 1 0] on average.", "forms": {"A": {"energy, eV": 0.0, "form": "The guest lies off the sites, 1.52 Å from the nearest. Empty sites: C (1.5 Å from the guest), C (1.5 Å from the guest)."}, "B": {"energy, eV": 0.73, "form": "The guest lies off the sites, 0.85 Å from the nearest. Empty sites: C (0.8 Å from the guest), C (3.1 Å from the guest)."}, "C": {"energy, eV": 1.86, "form": "The guest lies off the sites, 0.72 Å from the nearest. Empty or shared sites: C (0.7 Å from the guest), C (3.1 Å from the guest), C (3.6 Å from the guest). An atom of C (2.1 Å from the guest) lies off the sites, 1.49 Å from an atom of C."}, "D": {"energy, eV": 2.1, "form": "The guest is on a site of C, 0.39 Å from its centre. Empty or shared sites: C (3.4 Å from the guest), C (3.4 Å from the guest). An atom of C (2.1 Å from the guest) lies off the sites, 1.49 Å from an atom of C."}}, "hops": [{"from": "A", "to": "B", "in which": "the guest moves 1.63 Å", "top, eV": 0.77}, {"from": "B", "to": "C", "in which": "an atom of C moves 1.86 Å", "top, eV": 2.58}, {"from": "C", "to": "D", "in which": "the guest moves 0.64 Å", "top, eV": 2.1}, {"from": "D", "to": "C", "in which": "the guest moves 0.64 Å", "top, eV": 2.1}, {"from": "C", "to": "B", "in which": "an atom of C moves 1.86 Å", "top, eV": 2.58}, {"from": "B", "to": "A", "in which": "the guest moves 1.63 Å", "top, eV": 0.77}]}, "run_times": ["r²SCAN relaxation of the perfect supercell, in our DFT code (128 atoms): 61 s on 16 vCPUs (AMD EPYC).", "r²SCAN single points at the full cutoff, on the fine mesh with a search for lower electronic states, and on the coarse mesh, in our DFT code, 5 runs (127 to 128 atoms): 269 to 435 s each on 32 vCPUs (AMD EPYC).", "single points in PBEsol, RPBE, optB86b-vdW, in our DFT code, 4 runs (127 to 128 atoms): 93 to 487 s each on 8 vCPUs (AMD EPYC, Intel Xeon).", "relaxations of a reference crystal or molecule in each functional, in our DFT code, 8 runs (2 to 8 atoms): 5 to 13 s each on 8 vCPUs (AMD EPYC).", "a search for forms and paths with the learned potential PET-OMat-S 1.0, which only proposes structures (127 atoms): 1,824 s on 8 vCPUs (AMD EPYC).", "a stretch of the search for the lowest path, which is many r²SCAN relaxations and elastic bands, in our DFT code, 3 runs (127 atoms): 1,845 to 3,024 s each on 16 vCPUs (AMD EPYC).", "single points in HSE06, in our DFT code (127 atoms): 39 s on one H200.", "a search for single sites' forms with the learned potential PET-OMat-S 1.0, which only proposes structures, 2 runs (127 to 128 atoms): 145 to 354 s each on 4 vCPUs (AMD EPYC).", "r²SCAN relaxations of one site, in our DFT code, 2 runs (127 to 128 atoms): 51 to 742 s each on 8 vCPUs (AMD EPYC)."]}